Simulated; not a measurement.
{"property": "binding of a point defect to a dislocation", "host": "ZnS", "host_structure": "zinc-blende", "dislocation": "30° Shockley partial", "burgers_vector": "1/6⟨112⟩, 2.20 Å long", "line": "⟨110⟩", "glide_plane": "{111}", "core": "S core", "form": "glide set, unreconstructed", "defect": "Al in place of Zn", "series": ["Substitutes for Zn, and its vacancy, at the 30° Shockley partial (S core) in ZnS, by defect", "Al in place of Zn at the dislocations of ZnS, by dislocation"], "definition": "The defect's energy in the perfect crystal less that at its best place found at the core, each over the same cell without it, so that a positive value means attraction. The defect is defined by the atoms added and removed, and may take any shape. The main value has the Fermi level at the middle of each method's own gap, and on each side the charge that HSE06 makes stable there, among those found. The cores' own bands keep their filling.", "cell": "A periodic cell of 576 atoms, 15.2 Å long along the line, has two straight dislocations of opposite sign, joined by a ribbon of intrinsic stacking fault. Each lies 18 Å from the nearest other, and the cell was strained to cancel its mean stress, except along the line. The two cores are chemically unlike, and can carry opposite charges, which shifts each one's electrostatic potential. One dislocation takes the defect.", "method": "Plane-wave PAW DFT in our DFT code, at 0 K, with no vibrations or spin–orbit coupling. Every run has a cutoff of 330 eV (the middle of its fade, and below the program's default for many elements) and Gaussian smearing of 0.01 eV. r²SCAN relaxed the structures, at its own lattice. The values in HSE06 and a dielectric-dependent r²SCAN hybrid (18.4% exact exchange, which is 1/ε∞ in r²SCAN) are single points on those. Each supercell's energy follows our DFT code's search for lower electronic states, magnetic ones included. The reference is a perfect supercell of 576 atoms with the same length along the line. Forces are under 0.02 eV/Å, at the k-point (¼, ¼, ¼). Charged cells have Kumagai and Oba's correction, with r²SCAN's static permittivity (a mean of 8.5), and the two cells are aligned by the potential at the atoms farthest from the cores. A charge counts only where our own test finds its carriers bound to the defect, and not spread through the cell or along a core. A carrier that only a hybrid's own relaxation would trap is missed.", "search": "At the core the learned potential PET-MAD made 56 relaxations, from unlike sites and from random leaps. At each charge of the main search another learned potential relaxed 33 starts. DFT relaxed 9 structures: the lowest of those and some sites picked for their strain or bonding, and at other charges its own lowest and some with a bond opened. The perfect crystal was searched likewise, with 10 in DFT.", "known_errors": "This kind of calculation missed its small check against measurements. In Si, r²SCAN binds neutral O 44% and neutral B 90% more strongly than measured, and neutral Au 53% more weakly, though measurements average over sites. A weaker check of sites, mostly against images of nitride alloys, passed with 9 of 10: in eight cases in GaN, AlN and diamond (four from one experiment) r²SCAN puts the solute on the observed side of the core, as its size alone would, and in GaN it picks the dislocation that gathers more Al, but not the one that gathers more Mg. Binding energies in other hosts, and the charge levels, are unchecked. In 15 repeats, a cell with 1.8 times the atoms changed r²SCAN's binding by 0.025 eV (3%) on average, and by up to 0.08 eV (20%) for a charged dopant in GaAs. In 5, a longer line changed it by 0.016 eV (1%) on average. In 29 random cases, two searches from different seeds, one twice as wide and neither with exchanges of atoms, gave main values within 0.05 eV in 25. For a vacancy and an interstitial in SiC they differed by 0.6 and 0.7 eV (19 and 66%). In 6 cases the energy at some charge differed by over 0.1 eV, so the other charges and the levels are less sure. On 67 bindings in 14 semiconductors, r²SCAN in VASP differed by 0.024 eV (2%) on average, and at most by 0.18 eV (43%), for Cu in InP. That leaves out five in which VASP ended in another spin state, and those in which it gave no value. In 58 tests of r²SCAN, PBEsol and RPBE on small cells, these settings gave forces within 0.5% of those at 600 eV with the default cores.", "doubts": ["A charged defect's binding here includes the electrostatic potential of a charged line, which depends on the distance to the other core, and in a real crystal on its screening.", "Some of these results are doubtful; see the notes after them."], "charge": {"at_the_core": 1, "in_the_perfect_crystal": 1}, "binding_energy_eV": {"r²SCAN": 0.92, "HSE06": 0.95, "dielectric-dependent r²SCAN hybrid": 0.96}, "agreement": "All find attraction. They span 0.04 eV, or 4% of their mean size.", "by_charge": {"+1": {"r²SCAN at the core": "4 S at 2.22–2.36 Å, 0.0 μB", "r²SCAN in the perfect crystal": "4 S at 2.28 Å, 0.0 μB", "binding_eV": {"r²SCAN": 0.92, "HSE06": 0.95}}, "0": {"r²SCAN at the core": "changes the other dislocation's bonds, probably by passing carriers to it", "r²SCAN in the perfect crystal": "leaves electrons in a band"}, "−1": {"r²SCAN at the core": "changes the other dislocation's bonds, probably by passing carriers to it", "r²SCAN in the perfect crystal": "4 S + 1 Zn at 2.33–2.65 Å, 0.0 μB, and metastable, as freeing carriers to a band gains 0.85 eV"}, "−3": {"r²SCAN at the core": "not calculated", "r²SCAN in the perfect crystal": "leaves electrons in a band"}}, "charge_levels": {"about": "Transitions between the charges that count, in eV above the perfect crystal's valence edge, so with no shallow, hydrogen-like ones. HSE06 has only the charges that r²SCAN makes stable, or nearly so, in or near its gap, at the core or in the crystal. The core's are given only within the window in which the clean core stays neutral, as judged by the clean array's bands and by opening or forming a bond to trap two carriers, with like trials of one.", "r²SCAN": {"crystal's_gap": 2.71, "in_the_perfect_crystal": "none found", "window": [0.99, 2.47], "at_the_core": "none found", "binding_eV_with_the_Fermi_level_at_the_window's_ends": [0.92, 0.92]}, "HSE06": {"crystal's_gap": 3.38, "in_the_perfect_crystal": "none found", "window": [1.42, 3.14], "at_the_core": "none found", "binding_eV_with_the_Fermi_level_at_the_window's_ends": [0.95, 0.95]}}, "by_place": {"about": "r²SCAN's binding at each unlike place that it relaxed, with the charge +1 there and in the perfect crystal.", "columns": ["x from the core's middle (Å)", "y", "the clean site's volume (% over the crystal's)", "nearest atoms", "binding (eV)"], "rows": [[-1.6, 0.6, 0.0, "4 S at 2.22–2.36 Å", 0.92], [0.4, -2.5, -1.7, "4 S at 2.19–2.31 Å", 0.82], [2.4, 0.6, -0.4, "4 S at 2.18–2.31 Å", 0.72], [1.0, 3.7, 4.2, "4 S at 2.26–2.32 Å", 0.26], [9.3, -8.6, 0.0, "4 S at 2.27–2.28 Å", 0.0, "between the dislocations"]]}, "structures_in_r²SCAN": {"about": "Of the main states. Atoms are given in Å from the guest, with z along the line, and at the core y normal to {111}. The crystal's nearest neighbours are 2.33 Å apart. A Löwdin charge depends on its basis, and suits only a comparison of the two places.", "clean_core": {"period_ang": 3.81, "in_7.62_ang_of_line": {"rings_of_3_4_5_or_7_atoms": {}, "atoms_without_their_four_usual_neighbours": {"S bonded to 3 Zn": 2}}, "shortest_and_longest_bonds_ang": {"Zn–S": [2.24, 2.51]}, "least_and_greatest_bond_angle_deg": [86, 135]}, "at_the_core": {"ang_from_the_core's_middle": 1.6, "side": "away from the extra half-plane (stretched)", "clean_site's_Voronoi_volume_percent_over_the_crystal's": 0.0, "clean_site's_neighbours": {"S": 4}, "electron's_potential_energy_at_the_clean_site_over_the_far_atoms'_eV": 0.78, "nearest_atoms": "4 S at 2.22–2.36 Å", "ang_off_its_site": 0.12, "host_atoms_that_moved_over_0.3_bonds": 1, "Lowdin_charge_e": 0.61, "moment_added_to_the_cell_muB": 0.0, "charge_correction_eV": 0.1, "atoms": ["Al 0.00 0.00 0.00", "S 1.87 -0.82 -0.86", "S -1.21 -0.71 1.73", "S 0.26 2.30 0.32", "S -1.21 -0.63 -1.93", "S 1.83 -0.76 2.84", "Zn -1.29 -3.00 1.63", "Zn -0.89 3.18 -1.59", "Zn 1.97 -3.07 -0.51", "Zn 0.06 0.09 -3.78", "Zn -3.34 0.12 1.85", "S -0.22 -3.85 -0.27", "Zn -1.27 -2.99 -2.13", "Zn -3.39 0.15 -1.91", "Zn -0.83 3.04 2.31", "Zn 2.55 3.09 0.61", "Zn 3.96 0.09 -0.90"]}, "in_the_perfect_crystal": {"nearest_atoms": "4 S at 2.28 Å", "ang_off_its_site": 0.0, "host_atoms_that_moved_over_0.3_bonds": 0, "Lowdin_charge_e": 0.6, "moment_added_to_the_cell_muB": 0.0, "charge_correction_eV": 0.1, "atoms": ["Al 0.00 0.00 0.00", "S 0.00 2.28 0.00", "S -2.15 -0.76 0.00", "S 1.07 -0.76 -1.86", "S 1.07 -0.76 1.86", "Zn 1.09 -3.16 1.90", "Zn 1.09 -3.16 -1.90", "Zn 3.34 0.02 -1.90", "Zn -1.12 3.12 -1.94", "Zn 3.34 0.02 1.90", "Zn -3.31 0.02 -1.94", "Zn -3.31 0.02 1.94", "Zn -1.12 3.12 1.94", "Zn -0.03 0.02 -3.84", "Zn -0.03 0.02 3.84", "Zn 2.25 3.12 0.00", "Zn -2.19 -3.16 0.00"]}}, "notes_on_the_results": {"doubts": ["Atoms over two bonds from the defect moved by up to 1.0 Å, so the core has shifted or been rebuilt, and the value holds for one defect in each 15 Å of line."]}, "run_times": ["r²SCAN relaxation of the host alone in the dipole's cell, with a search for lower electronic states, in our DFT code (576 atoms): 43 s on one H100.", "a search of a defect's sites and shapes, with the learned potential PET-MAD, 2 runs (576 atoms): 224 to 370 s each on 16 vCPUs (AMD EPYC).", "r²SCAN relaxation of the defect in the dipole's cell, with a search for lower electronic states, in our DFT code, 9 runs (576 atoms): 40 to 330 s each on one H100.", "relaxations with a learned potential, and not DFT, 7 runs (576 atoms): 2 to 9 s each on one shared H100.", "r²SCAN relaxation of the host after the guest has left, in the dipole's cell, with a search for lower electronic states, in our DFT code, 3 runs (576 atoms): 44 to 47 s each on one H100.", "HSE06 single point of the defect in the dipole's cell, with a search for lower electronic states, in our DFT code, 2 runs (576 atoms): 89 to 92 s each on one H100.", "HSE06 single point of the host alone in the dipole's cell, with a search for lower electronic states, in our DFT code (576 atoms): 93 s on one H100.", "r²SCAN relaxation of carriers that the clean core traps, in the dipole's cell, with a search for lower electronic states, in our DFT code, 7 runs (576 atoms): 48 to 412 s each on one H100.", "HSE06 single point of carriers that the clean core traps, in the dipole's cell, with a search for lower electronic states, in our DFT code, 3 runs (576 atoms): 89 to 92 s each on one H100.", "dielectric-dependent r²SCAN hybrid single point of the defect in the dipole's cell, with a search for lower electronic states, in our DFT code (576 atoms): 124 s on one H100.", "dielectric-dependent r²SCAN hybrid single point of the host alone in the dipole's cell, with a search for lower electronic states, in our DFT code (576 atoms): 127 s on one H100.", "r²SCAN relaxation of the host alone in the perfect supercell, with a search for lower electronic states, in our DFT code (576 atoms): 36 s on one H100.", "r²SCAN relaxation of the defect in the perfect supercell, with a search for lower electronic states, in our DFT code, 10 runs (576 atoms): 43 to 90 s each on one H100.", "HSE06 single point of the defect in the perfect supercell, with a search for lower electronic states, in our DFT code, 2 runs (576 atoms): 89 to 92 s each on one H100.", "HSE06 single point of the host alone in the perfect supercell, with a search for lower electronic states, in our DFT code (576 atoms): 92 s on one H100.", "dielectric-dependent r²SCAN hybrid single point of the defect in the perfect supercell, with a search for lower electronic states, in our DFT code (576 atoms): 134 s on one H100.", "dielectric-dependent r²SCAN hybrid single point of the host alone in the perfect supercell, with a search for lower electronic states, in our DFT code (576 atoms): 130 s on one H100."]}